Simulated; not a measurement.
{"formula": "MnRuIrSi", "space_group": "F-43m", "property": "magnetic moments under pressure", "method": {"name": "r²SCAN, from cells of slightly less and more volume with the shape and atoms relaxed, at 0 K", "program": "dft", "known_error": "In our tests of r²SCAN on three strongly magnetic metals, the net moment's fall with pressure was within 12% of the measured one in two of them, but three times too small in YFe₂, and in 29 crystals whose d ln m/d ln V was 1 or more, another meta-GGA found no magnetic order in half, and typically differed by a factor of two in the rest."}, "notes": ["The values leave out spin–orbit coupling.", "The remaining notes are on the crystal's structure and ground state.", "r²SCAN can give a metal moments that are too large, or that the real one lacks, and can choose the wrong order."], "caution": "The crystal's structure or ground state is in some doubt; see the notes after the results.", "values": {"log_moment_slope_with_log_volume": 0.43, "hydrostatic_bulk_modulus_GPa": 260}, "structure": {"cell": {"a": 5.933}, "sites": [["Mn", "4a", 0, 0, 0], ["Ru", "4c", 0.25, 0.25, 0.25], ["Ir", "4d", 0.75, 0.75, 0.75], ["Si", "4b", 0.5, 0.5, 0.5]], "relaxed_in": "r²SCAN", "starting_structure": "a calculated one from the Alexandria database"}, "ground_state": {"method": "r²SCAN", "program": "dft", "energy_above_hull_meV_per_atom": 10, "magnetic_order": "antiferromagnetic"}, "notes_on_the_results": {"notes": ["With 2% less and more volume (steps of 0.02 in ln V), and the shape and atoms relaxed, in the same magnetic order, the pressure changes by +5.45 and −4.95 GPa, which is a bulk modulus of 260 GPa.", "The integral of the spin density's size, which is 1.12 μB per atom, changes by −0.86% when squeezed and by +0.87% when stretched, so d ln m/d ln V is 0.43.", "The remaining notes are on the crystal's structure and ground state.", "In its magnetic order, a distortion strains the crystal by up to 0.2% and shifts atoms by up to 0.03 Å, which is averaged out in the structure that is given."]}, "run_times": {"this_property": ["r²SCAN relaxation in a fixed cell, 5 runs (16 atoms, 432 k-points, spin-polarised): from 19 s (1 step) to 33 s (6 steps) on 16 vCPUs, summing to 2.3 min."]}}